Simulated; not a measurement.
{"material": "amorphous La₀.₇Al₀.₃O₁.₅ on SiGe", "family": "amorphous insulators on silicon, germanium and other cubic channels", "design": {"channel": "SiGe", "host": "La", "guest": "Al", "share": 0.3, "nitrogen": 0}, "what": "one cell of amorphous La₀.₇Al₀.₃O₁.₅", "formula": "Al12La28O60", "method": "Quenched from the melt with the learned potential PET-MAD, which also gave the vibrations, and relaxed with its cell in r²SCAN (our DFT code). The gap with vibrations is from one snapshot, so its difference from the gap at rest is noisy. A gap is at Γ. It passes over one filled level for every 20 anions, and up to as many empty ones that are spread over fewer than ten atoms. The optical permittivity is from r²SCAN in VASP.", "check_against_measurements": {"summary": "This method failed its check, against internal photoemission from one group on 12 channels and photoemission from seven groups on silicon. Between channels, a change in the insulator's conduction edge over the channel's valence edge was 0.68 eV off (root mean square), where 0.5 was allowed and predicting no change gives 0.70. A change of insulator was 0.69 eV off for electrons, against 0.64, and 0.87 for holes, against 0.92. Without silica, both were about twice as far off as predicting no change. Against internal photoemission, the conduction edges of insulators other than silica lay 0.5 eV too low on silicon, on average, and 0.5 eV too high on germanium. Barriers for holes were 0.7 eV too high on average, and Al₂O₃'s and HfO₂'s on silicon 0.9 to 2.3 eV too high. Nine of the alloy channels weren't compared, SiGe among them. The channel's gap, which the barrier for electrons subtracts, is unchecked, as are the density, the permittivity and the bonds.", "properties": {}}, "caveats": ["By our own rule, a cell is partly crystallised if its cations' strongest Bragg peak is over half a perfect crystal's. Glassy ones have 0.15 to 0.4 of it, and some lie between.", "The hybrid's gaps of these glasses can miss those of real films by about 2 eV either way. Silica's is 9.9 eV against a measured 8.9 (Afanas'ev and Stesmans, 2000)."], "quench_ps": 14.1, "partly_crystallised": false, "density_g_cm3": 5.522, "optical_permittivity_zz": 3.874, "gap_ev": {"r2scan": 3.986, "hse06": 5.039, "dielectric_dependent_pbe0": 5.852, "dielectric_dependent_pbe0_with_vibrations": 5.08}, "cations": {"Al": {"anions_around": 4.167, "median_bond_angstrom": 1.78}, "La": {"anions_around": 6.893, "median_bond_angstrom": 2.484}}, "largest_force_left_ev_angstrom": 0.252, "structure_from_learned_potential": {"lattice_angstrom": [[11.661, 0.0, 0.0], [0.0, 11.661, 0.0], [0.0, 0.0, 11.661]], "sites_fractional": [["Al", 0.0511, 0.6464, 0.8557], ["Al", 0.3815, 0.463, 0.3301], ["Al", 0.1886, 0.3273, 0.4268], ["La", 0.5775, 0.1958, 0.3736], ["La", 0.6087, 0.9352, 0.8421], ["O", 0.735, 0.2564, 0.4934], ["O", 0.2196, 0.9591, 0.5221], ["La", 0.5714, 0.8864, 0.3392], ["O", 0.9842, 0.3725, 0.2341], ["O", 0.1697, 0.8732, 0.2822], ["O", 0.5516, 0.7402, 0.7768], ["O", 0.0334, 0.6505, 0.0025], ["O", 0.5896, 0.6778, 0.0962], ["Al", 0.4312, 0.4199, 0.8617], ["O", 0.204, 0.1354, 0.2108], ["O", 0.0971, 0.4501, 0.4369], ["O", 0.6225, 0.9693, 0.6478], ["O", 0.551, 0.2049, 0.1673], ["La", 0.7964, 0.07, 0.5988], ["O", 0.9695, 0.9912, 0.5356], ["La", 0.357, 0.7327, 0.8089], ["O", 0.086, 0.6882, 0.4465], ["Al", 0.1737, 0.3294, 0.9065], ["O", 0.1173, 0.0029, 0.7609], ["La", 0.121, 0.1671, 0.6452], ["O", 0.2445, 0.7105, 0.6345], ["La", 0.2806, 0.047, 0.8868], ["La", 0.9042, 0.3445, 0.4087], ["O", 0.4071, 0.4098, 0.7133], ["O", 0.8663, 0.712, 0.5876], ["O", 0.4543, 0.0419, 0.3703], ["O", 0.3413, 0.7498, 0.0293], ["O", 0.9308, 0.1795, 0.7214], ["La", 0.648, 0.7609, 0.6042], ["O", 0.6918, 0.0182, 0.19], ["La", 0.651, 0.4204, 0.5601], ["La", 0.186, 0.5152, 0.6456], ["La", 0.359, 0.2662, 0.1379], ["O", 0.1406, 0.1863, 0.9382], ["O", 0.428, 0.5653, 0.8994], ["La", 0.0775, 0.0283, 0.3714], ["O", 0.7205, 0.0269, 0.4127], ["O", 0.9075, 0.8959, 0.0017], ["O", 0.5697, 0.3798, 0.9014], ["O", 0.4103, 0.9356, 0.7856], ["La", 0.9197, 0.3647, 0.8078], ["La", 0.9234, 0.5077, 0.1037], ["La", 0.7461, 0.8242, 0.107], ["O", 0.0013, 0.7817, 0.812], ["O", 0.8273, 0.6629, 0.1939], ["La", 0.0544, 0.8112, 0.1235], ["O", 0.194, 0.6013, 0.8415], ["O", 0.1239, 0.3538, 0.7662], ["Al", 0.4657, 0.7623, 0.1122], ["O", 0.4173, 0.7813, 0.2567], ["O", 0.7093, 0.5746, 0.6909], ["O", 0.9807, 0.5635, 0.75], ["O", 0.531, 0.9033, 0.0962], ["O", 0.6825, 0.735, 0.4018], ["La", 0.0349, 0.223, 0.1304], ["La", 0.4198, 0.0148, 0.5887], ["La", 0.6418, 0.5494, 0.2599], ["O", 0.8052, 0.465, 0.9348], ["O", 0.0878, 0.2176, 0.447], ["O", 0.2913, 0.5686, 0.3915], ["O", 0.319, 0.1635, 0.7105], ["Al", 0.8091, 0.0261, 0.288], ["La", 0.6976, 0.2871, 0.0219], ["La", 0.2908, 0.7745, 0.4343], ["La", 0.2513, 0.562, 0.051], ["O", 0.4723, 0.8288, 0.5115], ["O", 0.0979, 0.4046, 0.0129], ["O", 0.8891, 0.8948, 0.2691], ["O", 0.4913, 0.2267, 0.5566], ["O", 0.5194, 0.4401, 0.3925], ["O", 0.4071, 0.0882, 0.0473], ["O", 0.1683, 0.9429, 0.0318], ["O", 0.1133, 0.6046, 0.2154], ["O", 0.9109, 0.1363, 0.2821], ["La", 0.309, 0.9628, 0.1755], ["Al", 0.3776, 0.2842, 0.6367], ["Al", 0.1395, 0.5745, 0.3596], ["La", 0.0705, 0.8458, 0.6313], ["O", 0.8924, 0.2275, 0.9773], ["O", 0.8274, 0.9475, 0.7791], ["O", 0.7363, 0.4142, 0.1683], ["O", 0.2545, 0.331, 0.5616], ["O", 0.3009, 0.333, 0.3289], ["O", 0.7731, 0.5058, 0.4122], ["Al", 0.5638, 0.0618, 0.0939], ["Al", 0.8597, 0.5764, 0.6549], ["O", 0.3186, 0.3568, 0.9441], ["Al", 0.8714, 0.8317, 0.8661], ["La", 0.6383, 0.5867, 0.8948], ["La", 0.8813, 0.7066, 0.3863], ["La", 0.968, 0.0629, 0.8887], ["O", 0.6403, 0.0868, 0.9656], ["O", 0.7474, 0.7627, 0.9104], ["O", 0.3965, 0.4753, 0.1791], ["O", 0.8657, 0.4286, 0.6141]]}, "structure_after_r2scan": {"lattice_angstrom": [[10.977, -0.004, -0.179], [-0.004, 12.2, 0.114], [-0.179, 0.114, 11.62]], "sites_fractional": [["Al", 0.0359, 0.6132, 0.8664], ["Al", 0.3955, 0.4527, 0.3684], ["Al", 0.1964, 0.2731, 0.3935], ["La", 0.5644, 0.2108, 0.3866], ["La", 0.6127, 0.9192, 0.8256], ["O", 0.7317, 0.269, 0.5013], ["O", 0.2028, 0.9444, 0.5264], ["La", 0.5874, 0.8961, 0.3657], ["O", 0.8681, 0.3377, 0.201], ["O", 0.1505, 0.8721, 0.2973], ["O", 0.5483, 0.737, 0.7696], ["O", 0.0812, 0.6334, 0.0161], ["O", 0.5804, 0.7005, 0.1052], ["Al", 0.4526, 0.4163, 0.8497], ["O", 0.2018, 0.1687, 0.2757], ["O", 0.1167, 0.3861, 0.3179], ["O", 0.6201, 0.9446, 0.6163], ["O", 0.5647, 0.2881, 0.1968], ["La", 0.776, 0.0821, 0.5979], ["O", 0.9571, 0.0052, 0.5566], ["La", 0.3449, 0.7258, 0.8056], ["O", 0.0425, 0.5503, 0.4707], ["Al", 0.1849, 0.3215, 0.9193], ["O", 0.1025, 0.0123, 0.7862], ["La", 0.0977, 0.1702, 0.6503], ["O", 0.2195, 0.7116, 0.6253], ["La", 0.2861, 0.0462, 0.9033], ["La", 0.8982, 0.3699, 0.4106], ["O", 0.4031, 0.3979, 0.704], ["O", 0.861, 0.7122, 0.5747], ["O", 0.4497, 0.0425, 0.3888], ["O", 0.325, 0.7416, 0.0207], ["O", 0.902, 0.188, 0.7304], ["La", 0.6374, 0.7344, 0.5931], ["O", 0.6591, 0.014, 0.1819], ["La", 0.6283, 0.3961, 0.6125], ["La", 0.1816, 0.5114, 0.6421], ["La", 0.3661, 0.2894, 0.1488], ["O", 0.1499, 0.1868, 0.9666], ["O", 0.4447, 0.5526, 0.8972], ["La", 0.0446, 0.0194, 0.3808], ["O", 0.7222, 0.0683, 0.3977], ["O", 0.9246, 0.9019, 0.0075], ["O", 0.6126, 0.3867, 0.8557], ["O", 0.3902, 0.9242, 0.7795], ["La", 0.9058, 0.3757, 0.8016], ["La", 0.9341, 0.5243, 0.1201], ["La", 0.7509, 0.8303, 0.1118], ["O", 0.0046, 0.7565, 0.8312], ["O", 0.8906, 0.7066, 0.1657], ["La", 0.095, 0.7981, 0.1093], ["O", 0.1969, 0.5802, 0.8376], ["O", 0.1152, 0.3429, 0.7811], ["Al", 0.4549, 0.7912, 0.0952], ["O", 0.4265, 0.8376, 0.2361], ["O", 0.7129, 0.574, 0.6951], ["O", 0.9942, 0.5575, 0.7238], ["O", 0.5191, 0.9054, 0.0193], ["O", 0.6753, 0.7159, 0.3789], ["La", 0.0333, 0.2443, 0.1468], ["La", 0.3978, 0.0025, 0.5899], ["La", 0.6232, 0.5586, 0.2498], ["O", 0.8975, 0.5335, 0.9173], ["O", 0.0534, 0.2069, 0.4472], ["O", 0.288, 0.5377, 0.4338], ["O", 0.3083, 0.1552, 0.7147], ["Al", 0.7908, 0.0336, 0.2698], ["La", 0.7061, 0.306, 0.0516], ["La", 0.2702, 0.7566, 0.4322], ["La", 0.2754, 0.5546, 0.0456], ["O", 0.4517, 0.8112, 0.5008], ["O", 0.1374, 0.3956, 0.0419], ["O", 0.8389, 0.8969, 0.3027], ["O", 0.498, 0.2216, 0.5809], ["O", 0.5423, 0.4592, 0.434], ["O", 0.4263, 0.1096, 0.0841], ["O", 0.2042, 0.9584, 0.0592], ["O", 0.1323, 0.6233, 0.2492], ["O", 0.9197, 0.0967, 0.219], ["La", 0.3071, 0.0023, 0.2249], ["Al", 0.3637, 0.271, 0.6388], ["Al", 0.1435, 0.5242, 0.3583], ["La", 0.0549, 0.8654, 0.6637], ["O", 0.8911, 0.2596, 0.9697], ["O", 0.8421, 0.9407, 0.7798], ["O", 0.7102, 0.4938, 0.0801], ["O", 0.2355, 0.3044, 0.5471], ["O", 0.3553, 0.3126, 0.3562], ["O", 0.8262, 0.5311, 0.3181], ["Al", 0.5646, 0.0407, 0.0592], ["Al", 0.8644, 0.5786, 0.6367], ["O", 0.3473, 0.3457, 0.9395], ["Al", 0.8848, 0.8342, 0.8785], ["La", 0.6599, 0.5948, 0.904], ["La", 0.8962, 0.7002, 0.3727], ["La", 0.938, 0.0808, 0.9057], ["O", 0.657, 0.081, 0.9465], ["O", 0.7473, 0.7747, 0.915], ["O", 0.403, 0.4892, 0.2185], ["O", 0.8487, 0.4397, 0.593]]}, "run_times": ["r²SCAN and HSE06 on the channel's crystal in our DFT code (8 atoms): 40 s on 16 vCPUs (AMD EPYC).", "melt, quench and vibrations of the glass with PET-MAD, 6 runs (100 atoms): 1,392 to 1,941 s each on 4 vCPUs (AMD EPYC).", "r²SCAN relaxation of the glass in our DFT code, 6 runs (100 atoms): 110 to 1,092 s each on 16 vCPUs (AMD EPYC, Intel Xeon).", "levels of the glass in our DFT code, once with HSE06 and twice with dielectric-dependent PBE0, 6 runs (100 atoms): 223 to 820 s each on 16 vCPUs (AMD EPYC, Intel Xeon).", "melt and quench of the insulator on the channel with PET-MAD, 10 runs (219 atoms): 545 to 1,950 s each on 16 vCPUs (AMD EPYC, Intel Xeon).", "r²SCAN relaxation of the stack in our DFT code, 10 runs (219 atoms): 144 to 429 s each on 16 vCPUs (AMD EPYC, Intel Xeon)."]}